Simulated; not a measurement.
{"material": "amorphous SiO₂/largely crystalline HfO₂ with an oxide layer of 50% Sc and 50% W", "family": "dipole layers between amorphous silica and largely crystalline hafnia", "design": {"dopant": "W", "codopant": "Sc", "share": 50}, "added_cations_1e14_per_cm2": {"Sc": 3.63, "W": 3.63}, "method": "Learned potentials made this structure. NEP89 quenched the two films, and PET-MAD relaxed them, and then, with every mass set to 25 u, melted the middle of the stack at 5000 K, held it at 3200 K for 4.5 ps, cooled it to 1400 K in 9 ps and then to 100 K, and relaxed it. r²SCAN at 500 eV (PAW, Γ point, dipole correction) then relaxed it for up to 12 steps, towards 0.12 eV/Å. Atoms tagged 0 stayed where the potentials put them, and those tagged 2 moved as one body. The undoped stacks' and crystalline oxides' values were calculated beforehand in the DFT code, with the same PAW files. A threshold shift is the vacuum step of a blank, which is the same stack with a layer of HfO₂, less this stack's.", "check_against_measurements": "This method missed its check: for six elements, differences between mean shifts were 0.32 V off, where 0.25 was allowed and predicting no change gives 0.44. That supports a large change's direction, and not its size. The other quantities are unchecked. Measured with Sc alone, in other stacks: −0.05 V for a whole film of its oxide, with fixed charge taken out (Adachi et al., ECS Transactions 11(4), 157, 2007). No measured shift was compared for W.", "limits": "There is no silicon channel, gate metal or fixed charge, and the layer was put at the interface by hand. The potentials have no explicit long-range electrostatics. PET-MAD's energies favour large dipoles more than r²SCAN's do, so it probably exaggerates differences between layers. The slab's free faces can set its gap. The melt's height is fixed by an assumed volume for each oxide, which the added thickness mostly repeats.", "note": "This is one small glass. Its step scatters from glass to glass by 0.6 to 1.2 V, depending on the layer, so only the mean of many is a prediction. A state's shares are as the DFT code divides it among the atoms, and another division would give other shares.", "zero_of_the_shifts": "The blank only adds HfO₂ to HfO₂, which should shift nothing, yet its vacuum step lies 0.26 ± 0.05 V from that of the stack with no layer, for an unknown cause. So the zero of these shifts is unsure by about that much, and those from the blank were mostly more negative than the measured ones. This layer's mean shift is negative from the blank and positive from the stack with no layer, so the calculation doesn't show which way it moves a threshold.", "threshold_shift_of_all_cells_V": {"mean": -0.121, "standard_error": 0.074, "cells": 128, "mean_from_the_stack_with_no_layer": 0.144}, "r2SCAN": {"vacuum_step_hafnia_less_silica_eV": -1.366, "slab_gap_eV": 3.126, "highest_filled_state_shares": {"O": 0.94, "Si": 0.05, "Hf": 0.0, "Sc": 0.01, "W": 0.0}, "lowest_empty_state_shares": {"O": 0.39, "Si": 0.02, "Hf": 0.0, "Sc": 0.04, "W": 0.56}, "threshold_shift_V": -0.003, "largest_force_left_eV_per_angstrom": 0.102, "dopants": {"Sc": {"effective_coordination_number": 4.52, "oxygen_bond_angstrom": 2.023, "share_of_its_oxygens_on_Si": 0.3, "share_of_its_oxygens_on_Hf": 0.4}, "W": {"effective_coordination_number": 4.19, "oxygen_bond_angstrom": 1.817, "share_of_its_oxygens_on_Si": 0.32, "share_of_its_oxygens_on_Hf": 0.32}}, "Si_O_Si_bridges": 41, "oxygens_on_one_Si": 14, "O_O_bonds": 0}, "structure_from_the_learned_potentials": {"cell_angstrom": [10.5, 10.5, 30.0], "elements": "O O Si O O O O Si Si O O Si O O O Si O O Si Si Si O O Si O O O Si O O Si Si O O O O O Si Si O O O Si Si O O Si O O Si O O O O O O O O O Si O Si Si O O O O Si Si O O Si Hf O O O Hf Hf O O O Hf O Hf O Hf Hf O O Hf Hf O O O O Hf O O O O Hf Hf O Hf Hf O O O O O O O O O Hf Hf Hf Hf O O O O O Hf O O Hf O O O O Hf O O O Hf Hf O O O Hf O O O O O Sc O Sc O W O O O Sc O O W O O O Sc O O O W O O W O", "tags": "10001011101011000110110111110011001110110101000100010101111001010000100011221212111121222222212221121212211211221112122212211111111212221122122111111111111111111111111111", "positions_angstrom": [[8.567, 2.376, 10.72], [0.514, 7.755, 8.14], [7.578, 5.099, 6.178], [5.448, 2.96, 7.532], [7.457, 9.197, 10.183], [6.96, 9.418, 5.961], [5.962, 7.383, 12.183], [9.79, 6.419, 11.536], [3.475, 0.033, 9.55], [1.35, 4.02, 5.594], [2.579, 10.317, 13.72], [0.034, 3.964, 6.578], [0.668, 1.7, 10.679], [2.703, 2.218, 12.639], [3.249, 5.728, 5.824], [6.077, 6.374, 8.432], [7.47, 6.648, 5.604], [9.969, 6.156, 9.943], [9.668, 1.229, 10.313], [3.808, 7.034, 6.588], [7.224, 2.093, 11.59], [8.609, 5.501, 12.08], [5.039, 7.69, 5.759], [8.427, 9.235, 11.485], [2.597, 6.537, 14.156], [4.847, 9.611, 12.926], [6.325, 1.003, 10.828], [2.815, 4.92, 10.394], [6.71, 7.757, 7.865], [0.316, 5.029, 7.77], [6.33, 10.258, 9.743], [1.333, 2.647, 11.814], [4.504, 6.445, 7.962], [2.979, 3.756, 7.665], [7.489, 9.504, 12.774], [3.033, 0.08, 11.122], [0.743, 6.322, 12.275], [4.164, 3.02, 8.489], [1.336, 5.564, 20.03], [0.983, 6.977, 19.248], [4.05, 3.232, 5.341], [2.066, 5.956, 9.389], [5.555, 2.891, 5.926], [3.325, 9.622, 12.396], [9.461, 0.794, 8.772], [3.743, 1.508, 8.898], [9.966, 0.881, 7.242], [4.842, 9.652, 9.651], [0.534, 10.145, 6.93], [2.902, 4.169, 6.074], [2.411, 9.718, 8.669], [6.203, 6.027, 9.953], [6.595, 4.036, 5.414], [7.595, 1.739, 13.164], [0.008, 2.388, 6.966], [6.419, 8.139, 14.605], [3.307, 5.757, 11.697], [1.613, 3.976, 10.997], [2.601, 8.228, 12.14], [0.559, 6.25, 8.78], [9.084, 4.483, 6.012], [6.146, 8.639, 13.083], [1.488, 8.949, 7.584], [4.046, 3.968, 9.847], [8.576, 0.774, 6.432], [6.12, 1.372, 5.751], [6.996, 5.216, 7.713], [7.029, 0.372, 6.687], [2.294, 6.69, 12.604], [2.605, 8.134, 6.698], [6.599, 0.377, 8.311], [6.583, 7.89, 6.24], [9.971, 0.257, 17.346], [8.225, 9.106, 21.001], [6.46, 5.576, 24.651], [1.541, 0.328, 22.845], [4.162, 3.694, 20.486], [2.652, 9.074, 23.127], [8.166, 2.048, 21.04], [9.318, 3.826, 22.646], [8.34, 3.486, 14.895], [9.464, 7.365, 20.474], [5.856, 0.485, 18.972], [9.611, 3.802, 20.578], [4.018, 2.078, 24.615], [1.898, 8.949, 19.45], [0.066, 0.324, 24.232], [4.071, 0.328, 22.651], [9.267, 2.077, 24.606], [2.655, 2.077, 23.136], [7.902, 5.575, 23.123], [9.265, 5.58, 24.602], [6.462, 9.07, 24.651], [2.881, 2.089, 21.009], [1.209, 2.076, 24.659], [5.317, 0.322, 24.236], [4.069, 3.824, 22.652], [3.002, 0.268, 19.027], [9.395, 0.025, 11.356], [6.788, 3.823, 22.844], [4.67, 7.386, 20.446], [5.316, 7.322, 24.229], [5.509, 9.199, 20.726], [5.316, 3.824, 24.237], [7.904, 2.074, 23.129], [8.104, 5.58, 20.921], [2.78, 5.495, 20.807], [1.539, 3.826, 22.846], [5.489, 2.242, 20.701], [3.493, 7.728, 18.945], [9.316, 7.324, 22.64], [6.788, 0.324, 22.842], [0.112, 5.633, 21.104], [9.056, 6.199, 18.57], [7.048, 2.066, 19.334], [0.064, 3.825, 24.234], [9.666, 0.168, 20.61], [2.652, 5.577, 23.129], [1.208, 5.578, 24.653], [9.32, 0.329, 22.644], [6.589, 5.997, 17.04], [4.066, 7.323, 22.645], [6.461, 2.072, 24.655], [4.391, 0.368, 20.483], [0.153, 2.037, 20.626], [8.328, 3.698, 19.046], [1.615, 1.947, 19.162], [2.973, 2.103, 15.545], [3.351, 3.055, 18.654], [5.942, 3.531, 18.228], [9.149, 8.612, 18.701], [0.063, 7.325, 24.226], [3.0, 9.12, 21.065], [1.535, 7.326, 22.834], [4.019, 9.073, 24.601], [7.902, 9.074, 23.121], [4.39, 3.258, 16.939], [0.457, 2.462, 13.244], [6.786, 7.324, 22.834], [1.21, 9.072, 24.651], [7.055, 5.39, 19.022], [9.268, 9.076, 24.597], [4.017, 5.578, 24.607], [0.95, 4.124, 19.371], [4.416, 7.643, 16.321], [6.313, 5.134, 13.941], [2.691, 6.512, 16.055], [0.49, 8.938, 17.065], [6.645, 5.633, 11.76], [5.611, 2.76, 15.247], [6.18, 7.611, 16.322], [6.491, 7.335, 19.391], [0.3, 8.889, 20.872], [8.596, 0.722, 16.007], [9.191, 1.648, 14.496], [0.602, 0.076, 19.16], [9.362, 7.981, 11.674], [1.981, 1.45, 14.245], [6.406, 3.446, 12.052], [5.338, 5.319, 20.236], [3.674, 4.889, 16.451], [7.034, 9.295, 19.27], [0.531, 0.795, 15.081], [8.623, 7.487, 16.12], [6.624, 9.01, 17.255], [6.763, 3.457, 14.081], [0.721, 6.358, 16.591], [0.548, 1.898, 17.482], [9.887, 7.364, 17.304], [8.516, 0.608, 18.891]]}, "structure_after_r2SCAN": {"cell_angstrom": [10.5, 10.5, 30.0], "elements": "O O Si O O O O Si Si O O Si O O O Si O O Si Si Si O O Si O O O Si O O Si Si O O O O O Si Si O O O Si Si O O Si O O Si O O O O O O O O O Si O Si Si O O O O Si Si O O Si Hf O O O Hf Hf O O O Hf O Hf O Hf Hf O O Hf Hf O O O O Hf O O O O Hf Hf O Hf Hf O O O O O O O O O Hf Hf Hf Hf O O O O O Hf O O Hf O O O O Hf O O O Hf Hf O O O Hf O O O O O Sc O Sc O W O O O Sc O O W O O O Sc O O O W O O W O", "tags": "10001011101011000110110111110011001110110101000100010101111001010000100011221212111121222222212221121212211211221112122212211111111212221122122111111111111111111111111111", "positions_angstrom": [[8.475, 2.413, 10.694], [0.514, 7.755, 8.14], [7.578, 5.099, 6.178], [5.448, 2.96, 7.532], [7.434, 9.266, 10.236], [6.96, 9.418, 5.961], [6.019, 7.466, 12.084], [9.787, 6.478, 11.525], [3.462, 0.04, 9.549], [1.35, 4.02, 5.594], [2.614, 10.38, 13.712], [0.034, 3.964, 6.578], [0.59, 1.792, 10.62], [2.58, 2.231, 12.569], [3.249, 5.728, 5.824], [6.077, 6.374, 8.432], [7.47, 6.648, 5.604], [9.967, 6.166, 9.94], [9.598, 1.278, 10.306], [3.808, 7.034, 6.588], [7.131, 2.162, 11.577], [8.606, 5.57, 12.085], [5.039, 7.69, 5.759], [8.417, 9.289, 11.529], [2.452, 6.616, 14.228], [4.866, 9.699, 12.814], [6.245, 1.059, 10.814], [2.812, 4.963, 10.406], [6.71, 7.757, 7.865], [0.316, 5.029, 7.77], [6.3, 10.294, 9.755], [1.234, 2.736, 11.764], [4.504, 6.445, 7.962], [2.979, 3.756, 7.665], [7.511, 9.505, 12.855], [2.973, 0.094, 11.099], [0.729, 6.384, 12.265], [4.164, 3.02, 8.489], [0.702, 5.524, 19.935], [0.346, 6.946, 19.187], [4.05, 3.232, 5.341], [2.077, 6.003, 9.387], [5.555, 2.891, 5.926], [3.316, 9.67, 12.382], [9.461, 0.794, 8.772], [3.743, 1.508, 8.898], [9.966, 0.881, 7.242], [4.827, 9.661, 9.655], [0.534, 10.145, 6.93], [2.902, 4.169, 6.074], [2.411, 9.718, 8.669], [6.18, 5.996, 9.944], [6.595, 4.036, 5.414], [7.463, 1.816, 13.16], [0.008, 2.388, 6.966], [6.118, 8.11, 14.557], [3.274, 5.763, 11.754], [1.562, 4.054, 10.957], [2.637, 8.247, 12.17], [0.559, 6.25, 8.78], [9.084, 4.483, 6.012], [6.116, 8.687, 13.043], [1.488, 8.949, 7.584], [4.02, 3.98, 9.848], [8.576, 0.774, 6.432], [6.12, 1.372, 5.751], [6.996, 5.216, 7.713], [7.029, 0.372, 6.687], [2.268, 6.728, 12.648], [2.605, 8.134, 6.698], [6.599, 0.377, 8.311], [6.583, 7.89, 6.24], [9.333, 0.034, 17.35], [7.591, 9.072, 20.874], [5.807, 5.553, 24.537], [0.888, 0.305, 22.731], [3.533, 3.673, 20.366], [1.999, 9.052, 23.013], [7.538, 2.016, 20.937], [8.665, 3.803, 22.533], [8.041, 3.432, 15.045], [8.868, 7.36, 20.396], [5.226, 0.467, 18.869], [8.984, 3.785, 20.476], [3.365, 2.055, 24.502], [1.242, 8.94, 19.301], [-0.588, 0.301, 24.118], [3.418, 0.305, 22.537], [8.613, 2.054, 24.493], [2.002, 2.054, 23.022], [7.249, 5.552, 23.01], [8.612, 5.557, 24.489], [5.808, 9.048, 24.538], [2.241, 2.071, 20.873], [0.556, 2.053, 24.545], [4.663, 0.299, 24.122], [3.415, 3.802, 22.538], [2.382, 0.242, 18.893], [9.353, 0.105, 11.392], [6.134, 3.8, 22.73], [3.98, 7.371, 20.278], [4.662, 7.3, 24.116], [4.863, 9.161, 20.593], [4.663, 3.801, 24.123], [7.251, 2.052, 23.015], [7.457, 5.607, 20.799], [2.147, 5.473, 20.695], [0.885, 3.803, 22.732], [4.853, 2.22, 20.602], [2.809, 7.666, 18.743], [8.662, 7.301, 22.526], [6.135, 0.301, 22.728], [-0.506, 5.592, 21.024], [8.499, 6.17, 18.498], [6.415, 2.048, 19.258], [-0.59, 3.802, 24.121], [9.04, 0.167, 20.532], [1.999, 5.554, 23.016], [0.554, 5.555, 24.539], [8.666, 0.306, 22.531], [6.196, 5.965, 16.898], [3.413, 7.3, 22.532], [5.808, 2.049, 24.542], [3.74, 0.342, 20.363], [-0.481, 2.047, 20.483], [7.709, 3.677, 18.96], [0.987, 1.941, 18.987], [2.59, 2.192, 15.539], [2.752, 3.046, 18.512], [5.354, 3.548, 18.194], [8.65, 8.603, 18.587], [-0.59, 7.302, 24.113], [2.383, 9.055, 20.919], [0.882, 7.303, 22.721], [3.365, 9.05, 24.488], [7.249, 9.051, 23.008], [3.871, 3.342, 16.836], [0.337, 2.558, 13.171], [6.133, 7.302, 22.72], [0.557, 9.049, 24.538], [6.428, 5.381, 18.914], [8.614, 9.053, 24.483], [3.363, 5.555, 24.493], [0.322, 4.108, 19.237], [4.108, 7.776, 16.326], [6.247, 5.186, 13.906], [2.337, 6.7, 16.151], [0.122, 8.844, 17.155], [6.649, 5.678, 11.762], [5.246, 2.919, 15.171], [5.861, 7.645, 16.28], [5.764, 7.335, 19.127], [-0.318, 8.876, 20.8], [8.297, 0.484, 15.759], [9.031, 1.67, 14.524], [-0.0, 0.09, 19.14], [9.383, 8.049, 11.629], [1.8, 1.454, 14.136], [6.302, 3.511, 12.018], [4.7, 5.322, 20.137], [3.258, 5.052, 16.539], [6.391, 9.279, 19.174], [0.337, 0.68, 14.772], [8.288, 7.431, 16.032], [6.388, 9.087, 17.124], [6.548, 3.482, 14.086], [0.331, 6.283, 16.573], [-0.099, 1.726, 17.31], [9.475, 7.241, 17.281], [7.881, 0.565, 18.802]]}, "run_times": ["melt and quench of 2 cells with the learned potential PET-MAD, 64 runs (170 atoms): 4,254 to 5,451 s each on 4 vCPUs (AMD EPYC).", "r²SCAN relaxation, 128 runs (170 atoms): 150 to 1,060 s each on 16 vCPUs (AMD EPYC, Intel Xeon).", "HSE06 single point, 4 runs (170 atoms): 448 to 1,343 s each on 16 vCPUs (AMD EPYC, Intel Xeon)."]}